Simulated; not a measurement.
{"formula": "Ba3Sr2Cu", "space_group": "C2/m", "property": "magnetic moments under pressure", "method": {"name": "r²SCAN, from cells of slightly less and more volume with the shape and atoms relaxed, at 0 K", "program": "dft", "known_error": "In our tests of r²SCAN on three strongly magnetic metals, the net moment's fall with pressure was within 12% of the measured one in two of them, but three times too small in YFe₂, and in 29 crystals whose d ln m/d ln V was 1 or more, another meta-GGA found no magnetic order in half, and typically differed by a factor of two in the rest."}, "notes": ["The remaining notes are on the crystal's structure and ground state.", "The crystal's structure is within 0.1 Å of space group Immm.", "r²SCAN can give a metal moments that are too large, or that the real one lacks, and can choose the wrong order."], "caution": "Some of these results are doubtful; see the notes after them.", "structure": {"cell": {"a": 23.087, "b": 6.385, "c": 4.536, "beta": 101.1}, "sites": [["Ba", "2a", 0, 0, 0], ["Ba", "4i", 0.3984, 0, 0.3992], ["Sr", "4i", 0.2043, 0, 0.2039], ["Cu", "2b", 0, 0.5, 0]], "relaxed_in": "r²SCAN", "starting_structure": "a calculated one from the Alexandria database"}, "values": {"log_moment_slope_with_log_volume": 1.81, "hydrostatic_bulk_modulus_GPa": 10.9}, "ground_state": {"method": "r²SCAN", "program": "dft", "energy_above_hull_meV_per_atom": 80, "magnetic_order": "ferromagnetic", "kind_of_order_is_decided_in_this_method": false}, "notes_on_the_results": {"notes": ["With 2% less and more volume (steps of 0.02 in ln V), and the shape and atoms relaxed, in the same magnetic order, the pressure changes by +0.22 and −0.21 GPa, which is a bulk modulus of 10.9 GPa. Each 1% of volume changes a by 0.39%, b by 0.22% and c by 0.39%, and the angles too.", "The integral of the spin density's size, which is 0.25 μB per atom, changes by −3.23% when squeezed and by +4.01% when stretched, so d ln m/d ln V is 1.81. The net moment changes by +0.009 and −0.005 μB per formula unit.", "Its elastic constants didn't settle whether the structure is mechanically stable, and these results are for it with its symmetry kept.", "The remaining notes are on the crystal's structure and ground state.", "The crystal's relaxation began in space group C2/c with 12 atoms in the primitive cell, and ended within 0.03 Å of the higher symmetry of space group C2/m.", "The magnetic order is undecided, since a rougher run with opposed spins, which are slight within the atomic spheres, ended near or below parallel spins and wasn't followed up."]}, "run_times": {"this_property": ["r²SCAN relaxation in a fixed cell, 7 runs (12 atoms, 162 k-points, spin-polarised): from 2.7 min (1 step) to 6.5 min (3 steps) on 16 vCPUs (Intel Xeon), summing to 34 min."]}}